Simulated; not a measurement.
{"step": "Al(N(CH3)2)Cl* → Al(N(CH3)2)* + Cl*", "face": "RhAl(110)", "about": "Part of a network of reactions for the thermal atomic layer deposition of RhAl on itself. The slab was cut from the crystal at rev-vdW-DF2's lattice (a = 2.990 Å), and is 6.4 Å thick, with its lowest 50% of atoms held and Al and Rh outermost. In rev-vdW-DF2 it had the lowest surface energy of 8 endings of 5 low-index faces that aren't polar, each in its smallest cell, at chemical potentials midway between those of the film's equilibria with its two neighbouring solids. In rev-vdW-DF2's tests of this slab with Cl, CO and an adatom, a finer k-mesh than the energies' moved an energy of adsorption by up to 0.04 eV (2.3%), a wider cell (where the site was the same) by 0.009 eV (0.5%), and more held layers by 0.06 eV (3.7%), where the percentages are of those energies' mean size.", "method": "Plane-wave PAW DFT in our DFT code. rev-vdW-DF2 made the structures and vibrations, from starts that learned potentials proposed, and r²SCAN+rVV10, optB88-vdW and RPBE are single points on those structures. optB88-vdW is close kin to rev-vdW-DF2, so their agreement shows little, and RPBE has no dispersion, so it binds large fragments too weakly. A star marks what is adsorbed. Each fragment is alone in its cell on a clean face, where a film that grows is crowded and rough. Energies are electronic, with no zero-point energy unless they say so. The slab is Al32Rh32, with its lowest 32 atoms held, in a cell of 1.01 nm² by 25 Å, with a dipole correction. Its k-mesh is 2×2 shifted for structures and 3×3 for energies, which are extrapolated from a Gaussian smearing of 0.2 eV. Each energy had a search for lower electronic states. rev-vdW-DF2's also tested for a magnet, and the other methods have spin only where it found one. Wavenumbers are with the slab held still, so by the reduced mass the stretch of a bond to one of its atoms is too low, by up to about half where that atom is much the lighter. Reactants and products are each at their lowest found, and apart, from runs that aren't among those timed here. Atoms count as bonded within 1.22 times the sum of their covalent radii plus 0.1 Å, and hollows of different stacking aren't told apart.", "search": "The learned potential PET-MAD began 18 scans and 40 guesses with the bonds half made, and refined the lowest, which it also tried at 24 other places. Another learned potential climbed from 32 copies of the lowest tops. DFT tried 1 of the lowest paths, and a lower one may exist. Moves between sites and conformers are taken to be faster than the step. One calculator jumped between all these structures, which is the likely cause of any warning on its trajectory's energy.", "known_errors": ["Against 15 barriers of small molecules on Ru, Rh, Ir and NiAl, derived from measurements (three are those of functionals that match molecular beams, one of them RPBE), the mean absolute error was 0.41 eV (46% of the mean size) in rev-vdW-DF2, 0.50 (55%) in r²SCAN+rVV10, 0.35 (39%) in optB88-vdW and 0.16 (18%) in RPBE. On average rev-vdW-DF2 put the 7 from the gas 0.56 eV (77%) too low, the 5 splittings on the surface 0.29 eV (31%) too low and the 3 recombinations 0.28 eV (22%) too high. In rev-vdW-DF2, 29 differences between them of over 0.2 eV (0.87 on average) were 58% off, and 86% had the right sign. So rev-vdW-DF2 missed our pass mark (0.2 eV and 25%, with differences under 50% off and 85% right in sign). RPBE met it. Trends between faces are barely tested. No measured case had a halogen, a precursor or a large ligand, or was on Mo or a silicide.", "In all 26 whole reactions that were checked against tabulated enthalpies (of metal halides, carbonyls and RuO₄), all four methods put the way from the gaseous precursor to the film too far uphill, by a mean 1.6 to 1.9 eV a molecule (47% to 57% of the mean size). Their spread doesn't show this error, and how it's shared among the steps is unknown.", "A random 162 steps were searched again on PET-MAD alone, about three times as hard and from another seed. In rev-vdW-DF2 its top was over 0.1 eV lower (about 14% of a typical barrier) in 24, and that much higher in 11. Only 10 of the lower ones were converged saddles that lead to the products, and those were at most 0.5 eV lower.", "As a test of the program alone, VASP made r²SCAN+rVV10 single points on the same structures for 1099 steps of smaller fragments without spin. Its barriers differed from our DFT code's by a mean 0.004 eV (0.6% of their mean size), and by at most 0.03."], "outcome": "The top is a saddle that was converged on DFT's forces, with a negative curvature along its mode. DFT relaxations from its two sides gave the structures before and after it. Those could stop at 0.05 eV/Å, so either may be a shelf and no true minimum.", "top_above_the_reactants_eV": {"rev-vdW-DF2": 0.66, "r²SCAN+rVV10": 0.64, "optB88-vdW": 0.72, "RPBE": 0.5, "range": "0.22 eV, 35% of their mean size (0.08 eV without RPBE)"}, "reaction_energy_eV": {"rev-vdW-DF2": 0.45, "r²SCAN+rVV10": 0.37, "optB88-vdW": 0.55, "RPBE": 0.29, "range": "0.26 eV, 63% of their mean size (0.18 eV without RPBE)", "signs": "agree"}, "rates": {"about": "By transition-state theory, at kT/h over the highest in free energy of the top and the two sides, with no tunnelling, diffusion or count of equivalent paths. Where two fragments meet, a constant is per site, and is to be multiplied by both coverages. The adsorbate's atoms vibrate harmonically on a rigid slab, with imaginary modes and those under 50 cm⁻¹ raised to that, which understates the entropy of what is loosely bound.", "°C": [200, 300, 400], "forward": {"rev-vdW-DF2_zero_point_change_to_the_top_eV": -0.04, "rev-vdW-DF2_prefactor_over_the_top_at_300_°C_per_s": "3.7e+13", "log10_rate_constant_per_s": {"rev-vdW-DF2": [6.9, 8.1, 9.0], "r²SCAN+rVV10": [7.1, 8.3, 9.1], "optB88-vdW": [6.2, 7.6, 8.5], "RPBE": [8.5, 9.5, 10.1], "range": [2.3, 1.9, 1.6], "range_without_RPBE": [0.9, 0.7, 0.6]}}, "backward": {"rev-vdW-DF2_zero_point_change_to_the_top_eV": -0.01, "rev-vdW-DF2_prefactor_over_the_top_at_300_°C_per_s": "4.6e+12", "log10_rate_constant_per_s": {"rev-vdW-DF2": [10.6, 11.0, 11.2], "r²SCAN+rVV10": [10.0, 10.4, 10.8], "optB88-vdW": [10.9, 11.2, 11.5], "RPBE": [10.5, 10.9, 11.2], "range": [0.9, 0.8, 0.7], "range_without_RPBE": [0.9, 0.8, 0.7]}}}, "in_rev-vdW-DF2": {"apart": {"Al(N(CH3)2)Cl*": "Al to 2 Al and 2 Rh; N to 1 Al", "Al(N(CH3)2)*": "Al to 2 Al and 2 Rh", "Cl*": "Cl to 1 Al and 2 Rh"}, "along_the_path": {"before": {"eV_against_the_top_on_the_structures_mesh": -0.17, "parting_Al1–Cl11_Å": 2.28, "bonded": "Al to 2 Al and 2 Rh; Cl to 1 Al"}, "top": {"eV_against_the_top_on_the_structures_mesh": 0.0, "parting_Al1–Cl11_Å": 2.78, "bonded": "Al to 2 Al and 2 Rh; Cl to 1 Al"}, "after": {"eV_against_the_top_on_the_structures_mesh": -0.17, "parting_Al1–Cl11_Å": 3.53, "bonded": "Al to 2 Al and 2 Rh; Cl to 1 Al and 2 Rh"}}, "at_the_top": {"bonds_to_the_slab_Å": {"Al1–Rh(s)": [2.48, 2.5], "Al1–Al(s)": [2.75, 3.04], "Cl11–Al(s)": [2.38]}, "own_bonds_Å": {"Al1–N6": 1.79, "C2–N6": 1.45, "N6–C7": 1.46, "Al1–Cl11": 2.78}, "bader_charge_e": 0.4, "bader_charges_e": {"Al1": 1.86, "C2": 0.36, "N6": -1.4, "C7": 0.34, "Cl11": -0.75}, "work_function_eV": {"clean": 5.05, "with_it": 4.59}, "d_band_centre_of_the_bonded_atoms_when_clean_eV": -1.61, "largest_move_of_a_slab_atom_Å": 0.11, "wavenumbers_cm-1": "82i 30 45 51 67 123 129 176 183 212 229 257 285 384 640 966 1051 1071 1115 1151 1252 1396 1411 1419 1430 1445 1466 2867 2874 2900 2911 2957 3020", "structure_Å": "Al1 0.00 0.00 1.87; C2 0.05 -0.50 4.75; H3 -0.83 -0.91 5.29; H4 0.61 0.12 5.47; H5 0.69 -1.34 4.45; N6 -0.36 0.27 3.60; C7 -1.22 1.39 3.96; H8 -0.71 2.09 4.64; H9 -1.53 1.97 3.07; H10 -2.14 1.04 4.46; Cl11 2.13 -1.77 2.12; Al(s) 1.61 -1.07 -0.10; Al(s) -1.92 1.40 -0.02; Rh(s) 0.69 1.34 -0.12; Rh(s) -1.01 -1.05 -0.14"}}, "run_times": ["a search for a fragment's poses with the learned potential PET-MAD (75 atoms): 414 s on 16 vCPUs (AMD EPYC).", "a search for a step's saddles with the learned potential PET-MAD (75 atoms): 1,309 s on 16 vCPUs (Intel Xeon).", "rev-vdW-DF2 search for a saddle and its ends in our DFT code, with the learned potential PET-MAD choosing the steps (75 atoms): 370 s on 16 vCPUs (Intel Xeon).", "rev-vdW-DF2 relaxation of a slab in our DFT code (64 atoms): 21 s on 16 vCPUs (AMD EPYC).", "rev-vdW-DF2 single point on a slab in our DFT code, with a search for lower electronic states, 3 runs (64 to 75 atoms): 12 to 168 s each on 16 vCPUs (AMD EPYC).", "r²SCAN+rVV10 single point on a slab in our DFT code, with a search for lower electronic states, 2 runs (64 to 75 atoms): 72 to 160 s each on 16 vCPUs (AMD EPYC).", "optB88-vdW single point on a slab in our DFT code, with a search for lower electronic states, 2 runs (64 to 75 atoms): 21 to 123 s each on 16 vCPUs (AMD EPYC, Intel Xeon).", "RPBE single point on a slab in our DFT code, with a search for lower electronic states, 2 runs (64 to 75 atoms): 18 to 49 s each on 16 vCPUs (AMD EPYC, Intel Xeon).", "searches for saddles and their ends with a learned potential, and not DFT (75 atoms): 22 s on one shared H100.", "rev-vdW-DF2 force constants of an adsorbate by finite differences in our DFT code, 2 runs (75 atoms): 347 to 363 s each on 16 vCPUs (AMD EPYC)."]}